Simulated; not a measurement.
{"material": "amorphous SiO₂/largely crystalline HfO₂ with an oxide layer of 75% Sn and 25% W", "family": "dipole layers between amorphous silica and largely crystalline hafnia", "design": {"dopant": "Sn", "codopant": "W", "share": 25}, "added_cations_1e14_per_cm2": {"Sn": 5.44, "W": 1.81}, "method": "Learned potentials made this structure. NEP89 quenched the two films, and PET-MAD relaxed them, and then, with every mass set to 25 u, melted the middle of the stack at 5000 K, held it at 3200 K for 4.5 ps, cooled it to 1400 K in 9 ps and then to 100 K, and relaxed it. r²SCAN at 500 eV (PAW, Γ point, dipole correction) then relaxed it for up to 12 steps, towards 0.12 eV/Å. Atoms tagged 0 stayed where the potentials put them, and those tagged 2 moved as one body. The undoped stacks' and crystalline oxides' values were calculated beforehand in the DFT code, with the same PAW files. A threshold shift is the vacuum step of a blank, which is the same stack with a layer of HfO₂, less this stack's.", "check_against_measurements": "This method missed its check: for six elements, differences between mean shifts were 0.32 V off, where 0.25 was allowed and predicting no change gives 0.44. That supports a large change's direction, and not its size. The other quantities are unchecked. No measured shift was compared for Sn. No measured shift was compared for W.", "limits": "There is no silicon channel, gate metal or fixed charge, and the layer was put at the interface by hand. The potentials have no explicit long-range electrostatics. PET-MAD's energies favour large dipoles more than r²SCAN's do, so it probably exaggerates differences between layers. The slab's free faces can set its gap. The melt's height is fixed by an assumed volume for each oxide, which the added thickness mostly repeats.", "note": "This is one small glass. Its step scatters from glass to glass by 0.6 to 1.2 V, depending on the layer, so only the mean of many is a prediction. A state's shares are as the DFT code divides it among the atoms, and another division would give other shares.", "zero_of_the_shifts": "The blank only adds HfO₂ to HfO₂, which should shift nothing, yet its vacuum step lies 0.26 ± 0.05 V from that of the stack with no layer, for an unknown cause. So the zero of these shifts is unsure by about that much, and those from the blank were mostly more negative than the measured ones. This layer's mean shift is negative from the blank and positive from the stack with no layer, so the calculation doesn't show which way it moves a threshold.", "threshold_shift_of_all_cells_V": {"mean": -0.111, "standard_error": 0.076, "cells": 116, "mean_from_the_stack_with_no_layer": 0.153}, "r2SCAN": {"vacuum_step_hafnia_less_silica_eV": -2.082, "slab_gap_eV": 2.748, "highest_filled_state_shares": {"O": 0.96, "Si": 0.02, "Hf": 0.01, "Sn": 0.01, "W": 0.0}, "lowest_empty_state_shares": {"O": 0.53, "Si": 0.01, "Hf": 0.09, "Sn": 0.3, "W": 0.08}, "threshold_shift_V": -0.303, "largest_force_left_eV_per_angstrom": 0.112, "dopants": {"Sn": {"effective_coordination_number": 4.95, "oxygen_bond_angstrom": 2.027, "share_of_its_oxygens_on_Si": 0.46, "share_of_its_oxygens_on_Hf": 0.5}, "W": {"effective_coordination_number": 4.62, "oxygen_bond_angstrom": 1.847, "share_of_its_oxygens_on_Si": 0.1, "share_of_its_oxygens_on_Hf": 0.4}}, "Si_O_Si_bridges": 40, "oxygens_on_one_Si": 16, "O_O_bonds": 0}, "structure_from_the_learned_potentials": {"cell_angstrom": [10.5, 10.5, 30.0], "elements": "O Si Si Si O O O Si O O O Si Si O Si O Si Si Si O Si O O Si O O O Si Si O O O O O Si O O Si O O Si O O O O Si O O Si O O O O Si O Si O O O Si Si O O Si O O O O O O O O Hf O O Hf O O O O Hf O O Hf Hf O Hf O O O Hf O Hf O O O O O Hf O Hf O O O Hf O O Hf O O Hf Hf O O Hf O O O O Hf Hf O O O O Hf O Hf O O Hf O O O Hf O O O Hf O Hf O O Hf Sn O O O O O Sn O W O Sn O O O Sn W O O O Sn O O Sn O O O", "tags": "11100011111001000110111001011001110001011000001100101011000001110010000121212211121221122211111221212111221211112122221122111122221211222222112111111111111111111111111111", "positions_angstrom": [[6.078, 9.594, 12.4], [4.35, 4.028, 11.525], [6.676, 6.969, 9.32], [1.159, 3.825, 6.143], [6.919, 7.622, 6.158], [6.469, 1.469, 6.38], [10.445, 4.356, 10.191], [10.189, 4.512, 11.817], [7.953, 7.663, 13.683], [6.547, 5.414, 14.567], [3.256, 6.669, 15.076], [8.874, 3.632, 6.468], [10.361, 4.846, 8.643], [9.006, 8.445, 17.362], [3.841, 4.795, 5.946], [1.033, 4.197, 7.729], [7.846, 0.888, 7.057], [8.248, 1.373, 10.018], [3.42, 10.027, 10.374], [4.77, 3.497, 5.547], [7.43, 4.188, 10.784], [9.79, 0.839, 10.253], [9.819, 3.072, 19.362], [8.081, 8.376, 7.042], [1.217, 0.791, 8.379], [8.547, 4.356, 11.962], [1.856, 8.238, 7.56], [0.079, 4.588, 19.212], [0.522, 10.484, 9.589], [8.982, 2.022, 6.761], [10.392, 9.069, 9.012], [5.994, 3.745, 11.426], [6.037, 7.583, 10.678], [5.255, 7.637, 13.424], [2.26, 1.358, 7.277], [3.602, 4.779, 7.546], [3.718, 9.927, 8.77], [7.478, 8.173, 17.69], [2.317, 4.683, 5.354], [8.044, 2.973, 9.872], [5.8, 0.661, 11.875], [7.567, 8.204, 8.602], [1.594, 2.268, 6.128], [10.159, 4.002, 5.516], [4.715, 6.122, 5.625], [6.066, 3.047, 6.43], [4.203, 5.504, 12.187], [7.235, 0.967, 11.212], [0.318, 7.854, 8.036], [0.245, 6.421, 8.809], [1.812, 10.257, 10.597], [8.157, 9.908, 6.501], [5.379, 1.42, 13.189], [4.162, 3.597, 8.488], [0.579, 3.461, 12.652], [5.226, 8.235, 11.896], [7.372, 3.883, 5.906], [3.384, 2.216, 8.089], [7.768, 0.681, 8.643], [3.17, 9.232, 7.394], [5.41, 7.195, 6.635], [3.927, 4.073, 9.968], [7.34, 5.569, 9.87], [0.073, 4.978, 16.027], [5.585, 6.609, 8.15], [2.811, 0.039, 6.5], [4.542, 0.623, 10.84], [9.612, 7.793, 6.915], [8.996, 4.578, 7.791], [4.389, 8.449, 6.703], [5.712, 3.369, 8.002], [3.797, 8.714, 11.293], [4.259, 0.026, 24.217], [9.832, 8.191, 20.074], [5.732, 0.028, 22.832], [2.841, 0.094, 20.47], [2.967, 8.784, 24.59], [8.252, 7.026, 22.638], [6.913, 3.693, 19.121], [1.502, 7.509, 18.324], [5.005, 1.874, 15.061], [8.255, 3.527, 22.639], [6.722, 9.404, 18.463], [4.259, 3.527, 24.22], [6.844, 5.28, 23.124], [4.156, 9.401, 19.381], [2.185, 0.937, 16.955], [5.727, 7.028, 22.83], [0.16, 1.776, 24.64], [0.16, 8.778, 24.643], [5.837, 5.434, 19.059], [7.186, 8.773, 20.999], [3.158, 7.653, 19.59], [7.29, 1.278, 18.436], [7.035, 5.344, 20.967], [3.006, 0.028, 22.632], [5.407, 8.776, 24.645], [7.268, 1.754, 20.988], [9.511, 3.527, 24.22], [4.462, 6.358, 20.13], [1.593, 5.281, 23.118], [4.245, 1.605, 20.077], [2.138, 2.488, 18.219], [1.002, 3.833, 15.429], [1.597, 1.779, 23.117], [0.475, 7.03, 22.827], [9.456, 5.327, 20.148], [6.847, 1.777, 23.125], [3.111, 9.554, 16.307], [1.75, 1.745, 20.984], [4.87, 9.405, 17.295], [8.373, 7.09, 20.597], [5.731, 3.528, 22.833], [4.403, 3.969, 18.97], [1.596, 8.78, 23.116], [0.48, 0.029, 22.827], [0.158, 5.278, 24.643], [5.405, 5.278, 24.646], [8.566, 3.303, 16.778], [2.776, 3.161, 19.931], [9.509, 7.028, 24.22], [8.257, 0.021, 22.64], [0.013, 1.007, 16.662], [1.473, 4.737, 20.003], [6.388, 5.262, 17.102], [8.168, 3.611, 20.585], [3.004, 3.53, 22.636], [9.514, 0.025, 24.219], [8.218, 5.28, 24.594], [8.22, 1.78, 24.595], [2.289, 7.699, 16.376], [2.964, 5.283, 24.589], [6.875, 2.862, 14.627], [9.474, 0.22, 19.233], [6.845, 8.778, 23.123], [3.0, 7.037, 22.634], [0.479, 3.53, 22.828], [2.968, 1.78, 24.589], [4.256, 7.029, 24.218], [5.408, 1.777, 24.646], [0.126, 9.057, 18.488], [9.047, 5.174, 15.304], [8.218, 8.777, 24.596], [5.483, 2.248, 18.536], [2.162, 3.189, 13.87], [6.484, 8.087, 16.39], [2.881, 1.675, 15.121], [4.338, 0.959, 17.384], [8.426, 10.222, 14.92], [5.614, 10.318, 15.424], [4.64, 5.736, 14.098], [0.01, 8.671, 13.916], [10.229, 10.102, 14.976], [0.564, 6.503, 15.574], [9.659, 6.81, 14.018], [1.706, 10.377, 18.718], [0.731, 9.209, 16.358], [3.332, 2.99, 12.227], [7.671, 10.472, 20.093], [7.187, 4.178, 15.81], [10.465, 6.013, 12.436], [5.793, 2.944, 16.667], [0.499, 0.825, 14.047], [9.162, 1.774, 17.871], [4.018, 3.868, 14.633], [3.982, 7.542, 17.637], [6.739, 8.965, 14.467], [2.037, 8.778, 20.927], [0.082, 4.98, 17.662], [7.346, 6.95, 18.795]]}, "structure_after_r2SCAN": {"cell_angstrom": [10.5, 10.5, 30.0], "elements": "O Si Si Si O O O Si O O O Si Si O Si O Si Si Si O Si O O Si O O O Si Si O O O O O Si O O Si O O Si O O O O Si O O Si O O O O Si O Si O O O Si Si O O Si O O O O O O O O Hf O O Hf O O O O Hf O O Hf Hf O Hf O O O Hf O Hf O O O O O Hf O Hf O O O Hf O O Hf O O Hf Hf O O Hf O O O O Hf Hf O O O O Hf O Hf O O Hf O O O Hf O O O Hf O Hf O O Hf Sn O O O O O Sn O W O Sn O O O Sn W O O O Sn O O Sn O O O", "tags": "11100011111001000110111001011001110001011000001100101011000001110010000121212211121221122211111221212111221211112122221122111122221211222222112111111111111111111111111111", "positions_angstrom": [[6.082, 9.65, 12.306], [4.387, 4.097, 11.477], [6.681, 6.977, 9.302], [1.159, 3.825, 6.143], [6.919, 7.622, 6.158], [6.469, 1.469, 6.38], [10.462, 4.322, 10.164], [10.205, 4.561, 11.761], [8.011, 7.766, 13.497], [6.66, 5.433, 14.277], [3.287, 6.715, 14.902], [8.874, 3.632, 6.468], [10.361, 4.846, 8.643], [9.075, 8.583, 17.095], [3.841, 4.795, 5.946], [1.033, 4.197, 7.729], [7.846, 0.888, 7.057], [8.268, 1.402, 9.991], [3.406, 10.052, 10.358], [4.77, 3.497, 5.547], [7.458, 4.219, 10.758], [9.797, 0.856, 10.244], [9.898, 3.205, 19.122], [8.081, 8.376, 7.042], [1.217, 0.791, 8.379], [8.573, 4.393, 11.938], [1.856, 8.238, 7.56], [0.145, 4.726, 19.006], [0.518, 10.487, 9.582], [8.982, 2.022, 6.761], [10.392, 9.069, 9.012], [6.016, 3.787, 11.389], [6.026, 7.603, 10.644], [5.312, 7.708, 13.376], [2.26, 1.358, 7.277], [3.602, 4.779, 7.546], [3.718, 9.927, 8.77], [7.554, 8.293, 17.44], [2.317, 4.683, 5.354], [8.064, 3.0, 9.848], [5.801, 0.718, 11.784], [7.567, 8.204, 8.602], [1.594, 2.268, 6.128], [10.159, 4.002, 5.516], [4.715, 6.122, 5.625], [6.066, 3.047, 6.43], [4.238, 5.58, 12.117], [7.258, 1.01, 11.185], [0.318, 7.854, 8.036], [0.245, 6.421, 8.809], [1.804, 10.272, 10.599], [8.157, 9.908, 6.501], [5.38, 1.496, 13.078], [4.162, 3.597, 8.488], [0.609, 3.567, 12.639], [5.226, 8.273, 11.844], [7.372, 3.883, 5.906], [3.384, 2.216, 8.089], [7.768, 0.681, 8.643], [3.17, 9.232, 7.394], [5.41, 7.195, 6.635], [3.935, 4.128, 9.942], [7.372, 5.601, 9.859], [0.114, 5.12, 15.85], [5.585, 6.609, 8.15], [2.811, 0.039, 6.5], [4.532, 0.664, 10.778], [9.612, 7.793, 6.915], [8.996, 4.578, 7.791], [4.389, 8.449, 6.703], [5.712, 3.369, 8.002], [3.788, 8.752, 11.287], [4.338, 0.154, 23.946], [9.89, 8.28, 19.79], [5.81, 0.155, 22.561], [2.911, 0.215, 20.22], [3.046, 8.912, 24.318], [8.33, 7.154, 22.366], [6.993, 3.833, 18.843], [1.581, 7.642, 18.094], [5.066, 1.961, 14.939], [8.334, 3.654, 22.368], [6.805, 9.526, 18.221], [4.338, 3.655, 23.948], [6.922, 5.408, 22.852], [4.232, 9.519, 19.142], [2.246, 1.043, 16.75], [5.805, 7.156, 22.558], [0.239, 1.904, 24.369], [0.239, 8.906, 24.371], [5.884, 5.552, 18.758], [7.259, 8.906, 20.732], [3.239, 7.767, 19.354], [7.398, 1.398, 18.172], [7.09, 5.466, 20.7], [3.085, 0.156, 22.36], [5.486, 8.904, 24.374], [7.308, 1.879, 20.704], [9.59, 3.654, 23.949], [4.522, 6.444, 19.878], [1.672, 5.409, 22.847], [4.312, 1.723, 19.847], [2.191, 2.61, 17.999], [1.098, 3.974, 15.345], [1.675, 1.907, 22.845], [0.554, 7.158, 22.556], [9.522, 5.442, 19.953], [6.925, 1.905, 22.854], [3.195, 9.653, 16.091], [1.816, 1.866, 20.719], [4.938, 9.504, 17.074], [8.422, 7.21, 20.33], [5.81, 3.656, 22.562], [4.482, 4.061, 18.71], [1.674, 8.907, 22.844], [0.559, 0.156, 22.555], [0.237, 5.406, 24.371], [5.484, 5.406, 24.374], [8.728, 3.442, 16.535], [2.857, 3.29, 19.692], [9.588, 7.156, 23.948], [8.336, 0.149, 22.368], [0.087, 1.1, 16.44], [1.541, 4.859, 19.799], [6.442, 5.382, 16.807], [8.221, 3.75, 20.319], [3.083, 3.657, 22.364], [9.593, 0.153, 23.948], [8.296, 5.408, 24.322], [8.299, 1.907, 24.323], [2.353, 7.809, 16.157], [3.043, 5.411, 24.318], [6.989, 2.88, 14.459], [9.563, 0.341, 19.004], [6.924, 8.905, 22.852], [3.078, 7.165, 22.362], [0.558, 3.658, 22.556], [3.046, 1.908, 24.317], [4.335, 7.157, 23.947], [5.487, 1.905, 24.374], [0.191, 9.178, 18.237], [9.112, 5.303, 15.091], [8.296, 8.905, 24.324], [5.58, 2.352, 18.332], [2.208, 3.278, 13.787], [6.547, 8.177, 16.163], [2.922, 1.744, 14.94], [4.414, 1.09, 17.154], [8.482, 10.342, 14.693], [5.704, 10.423, 15.265], [4.726, 5.795, 14.011], [0.055, 8.793, 13.658], [10.291, 10.218, 14.728], [0.608, 6.64, 15.372], [9.716, 6.935, 13.816], [1.773, 10.484, 18.485], [0.812, 9.332, 16.098], [3.357, 3.065, 12.168], [7.746, 10.599, 19.825], [7.285, 4.253, 15.57], [10.501, 6.096, 12.262], [5.924, 3.05, 16.48], [0.552, 0.944, 13.807], [9.259, 1.905, 17.629], [4.087, 3.943, 14.557], [4.075, 7.63, 17.414], [6.818, 9.08, 14.281], [2.101, 8.9, 20.674], [0.117, 5.194, 17.483], [7.415, 7.066, 18.531]]}, "run_times": ["melt and quench of 2 cells with the learned potential PET-MAD, 64 runs (170 atoms): 2,104 to 5,144 s each on 4 vCPUs (AMD EPYC, Intel Xeon).", "r²SCAN relaxation, 128 runs (170 atoms): 124 to 938 s each on 16 vCPUs (AMD EPYC, Intel Xeon).", "HSE06 single point, 3 runs (170 atoms): 432 to 1,078 s each on 16 vCPUs (AMD EPYC, Intel Xeon)."]}